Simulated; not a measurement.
{"formula": "Ru2FeAl", "space_group": "P4/mmm", "property": "plasma frequency and Fermi velocity", "method": {"name": "r²SCAN", "program": "The DFT code and BoltzTraP2 26.3.1", "known_error": "In our tests on 28 metals, its plasma frequencies missed the measured ones by 13% in the median and were mostly too high, most of all in the magnets Fe and FeSn, at 1.7 and 2.6 times the measured."}, "notes": ["BoltzTraP2 interpolated the bands from 654 irreducible k-points. The sums over the Fermi surface are at 300 K, without spin–orbit coupling. The plasma frequency is Drude's, unscreened. All electrons are taken to have one mean free path λ, which isn't calculated. Correlations that make electrons heavier are left out.", "These are the figures of the magnetic order that is given, and can change much with that order.", "The remaining notes are on the crystal's structure and ground state.", "r²SCAN puts the magnetic metals Cr, Fe and Co too low in energy beside many of their compounds, so one that has been made can seem unstable, most of all where that element is among its competing phases.", "r²SCAN can give a metal moments that are too large, or that the real one lacks, and can choose the wrong order."], "values": {"plasma_frequency_eV": 3.21, "rms_fermi_velocity_1e5_m_per_s": 2.78, "resistivity_times_mean_free_path_1e-16_ohm_m2": 15.1, "lowest_plasma_frequency_eV": 2.77, "highest_plasma_frequency_eV": 3.41, "resistivity_times_mean_free_path_along_best_axis_1e-16_ohm_m2": 13.2, "resistivity_times_mean_free_path_along_worst_axis_1e-16_ohm_m2": 21.0}, "structure": {"cell": {"a": 4.194, "c": 2.961}, "sites": [["Ru", "2e", 0, 0.5, 0.5], ["Fe", "1a", 0, 0, 0], ["Al", "1c", 0.5, 0.5, 0]], "relaxed_in": "r²SCAN", "starting_structure": "a calculated one from the Alexandria database"}, "ground_state": {"method": "r²SCAN", "program": "dft", "energy_above_hull_meV_per_atom": 8, "magnetic_order": "antiferromagnetic"}, "notes_on_the_results": {"notes": ["The plasma frequency is 3.41 eV in the ab plane and 2.77 along c, with a root mean square of 3.21. On their own k-mesh, these sums have 0.67 states per eV and atom at the Fermi level.", "The resistivity times λ is 13.2 × 10⁻¹⁶ Ω m² in the ab plane and 21.0 along c, with a harmonic mean of 15.1.", "The remaining notes are on the crystal's structure and ground state.", "The crystal lies 8 meV per atom above another structure of this formula, one built by analogy with a form of Ru₂FeGa, in space group Fm-3m."]}, "run_times": {"this_property": ["r²SCAN single point with band energies, 8 runs (16 atoms, 1,024 k-points, spin-polarised): from 27 s (bands at 105 k-points) to 66 s (bands at 320 k-points) on 16 vCPUs, summing to 6.1 min.", "BoltzTraP2, band interpolation and Boltzmann transport, 4 runs (16 atoms, 26 bands): from 6 s (50 irreducible k-points) to 10 s (654 irreducible k-points) on 4 vCPUs, summing to 29 s.", "Together these used 99 vCPU-minutes."]}}